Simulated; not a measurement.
{"formula": "BaYMgNbO6", "space_group": "P1", "property": "elastic stiffness", "method": {"name": "r²SCAN, from the stresses under strains of about 1% with the atoms relaxed, at 0 K", "program": "dft", "known_error": "In our tests of r²SCAN on semiconductors and insulators without moments, the bulk modulus was typically 6% from the measured one (167 crystals), and the shear modulus 4%, mostly too high (57)."}, "notes": ["The constants are the independent ones, in Voigt's notation, with x along a and y in the plane of a and b.", "The first three moduli are a polycrystal's, as Hill's means of Reuss's and Voigt's bounds, and they give the sound speeds and the Debye temperature. The hydrostatic bulk modulus is a single crystal's, in the limit of zero pressure. The minimum conductivity is Cahill's estimate of what vibrations alone would carry in the same solid fully disordered, at high temperature, and isn't the crystal's.", "An elastically stable crystal can still have unstable vibrations.", "The remaining notes are on the crystal's structure and ground state.", "In a wide-gap oxide of Ti, V, Nb, Ta, Mo or W, the gap in r²SCAN is typically 0 to 15% below the measured edge of absorption, by our tests."], "structure": {"cell": {"a": 5.632, "b": 5.629, "c": 5.639, "alpha": 90.72, "beta": 118.94, "gamma": 119.8}, "sites": [["Ba", "1a", 0, 0, 0], ["Y", "1a", 0.003, 0.5294, 0.4745], ["Mg", "1a", 0.5039, 0.2551, 0.7528], ["Nb", "1a", 0.5042, 0.7502, 0.2547], ["O", "1a", 0.0132, 0.5259, 0.0676], ["O", "1a", 0.4436, 0.901, 0.9331], ["O", "1a", 0.4495, 0.5404, 0.5339], ["O", "1a", 0.5078, 0.4574, 0.0699], ["O", "1a", 0.6213, 0.1138, 0.4898], ["O", "1a", 0.9969, 0.9389, 0.4874]], "relaxed_in": "r²SCAN", "starting_structure": "a calculated one from the Alexandria database"}, "values": {"bulk_modulus_GPa": 140, "shear_modulus_GPa": 75.8, "young_modulus_GPa": 193, "poisson_ratio": 0.27, "elastically_stable": true, "elastic_constants_GPa": {"C11": 276, "C12": 99.8, "C13": 79.7, "C22": 243, "C23": 79.1, "C33": 244, "C44": 65.5, "C55": 74.2, "C66": 80.8, "C14": -9.1, "C15": 5.6, "C16": 10.5, "C24": 21.2, "C25": 7.0, "C26": 13.0, "C34": 4.6, "C35": 8.9, "C36": 4.2, "C45": -5.6, "C46": 1.9, "C56": -11.2}, "density_g_per_cm3": 5.7, "hydrostatic_bulk_modulus_GPa": 139, "bulk_modulus_bounds_GPa": [139, 142], "shear_modulus_bounds_GPa": [74.0, 77.7], "universal_anisotropy_index": 0.28, "bulk_over_shear_modulus": 1.85, "young_moduli_along_x_y_z_GPa": [219, 186, 208], "linear_compressibilities_along_x_y_z_per_TPa": [1.94, 2.58, 2.69], "longitudinal_sound_speed_km_per_s": 6.51, "transverse_sound_speed_km_per_s": 3.65, "mean_sound_speed_km_per_s": 4.06, "debye_temperature_K": 517, "minimum_lattice_thermal_conductivity_W_per_m_K": 1.4}, "ground_state": {"method": "r²SCAN", "program": "dft", "energy_above_hull_meV_per_atom": 87, "magnetic_order": "none"}, "run_times": {"this_property": ["r²SCAN relaxation in a fixed cell for the elastic constants, 12 runs (10 atoms, 5×5×5 k-mesh): from 12 s to 23 s (both of those: 5 steps) on 16 vCPUs (AMD EPYC), summing to 3.5 min."]}}